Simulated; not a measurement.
{"formula": "Ca3P2", "space_group": "C2/m", "property": "Seebeck coefficient against doping and temperature", "of": {"carriers": "holes"}, "method": {"name": "Boltzmann equation at a constant relaxation time, on HSE06's bands with spin–orbit coupling, as our own script fitted them to its levels and r²SCAN's", "program": "The DFT code and BoltzTraP2 26.3.1", "known_error": "In our only tests with gaps over 1 eV in r²SCAN, on three oxides and TiCoSb, whose gaps reach 2.2 eV, it fell short of all 14 measured coefficients, typically by a third. Our checks add no k-points between the lines that a note describes, so a value can occasionally be off by several times what they show, above all where many bands cross near an edge, as in a supercell."}, "notes": ["Each mass is that of one parabolic band with as many holes and the same conductivity or Seebeck coefficient.", "The values without an axis are for grains of all orientations side by side. In so low a symmetry the axes are the conductivity's principal ones, which are found anew at each doping and temperature.", "While one sign of carrier conducts, the coefficient depends on how the relaxation time changes with energy, and not on its length. The second set of values has scattering in proportion to the density of states, which in doped crystals missed measurements by more, nearly always falling short, and sometimes had the wrong sign.", "The highest power factor is sought among the dopings of 10¹⁷ to 10²¹ per cm³ that give the coefficient the carriers' own sign, and leave the Fermi level within 0.5 eV of the gap.", "Doping only moves the Fermi level in the static crystal's bands, which is crude at 10²¹ per cm³. Phonon drag and polarons are left out, and whether the crystal can be so doped or so heated isn't calculated.", "The remaining notes are on the crystal's structure and ground state.", "The gap in r²SCAN+rVV10 is typically 20 to 30% too narrow, by our tests."], "values": {"net_doping_per_cm3": [1e+18, 1e+19, 1e+20, 1e+21], "seebeck_coefficient_microvolt_per_K": {"300 K": [602, 404, 210, 45], "600 K": [678, 480, 283, 101], "900 K": [735, 537, 340, 155]}, "seebeck_coefficient_with_scattering_by_density_of_states_microvolt_per_K": {"300 K": [566, 368, 174, -1], "600 K": [633, 435, 237, 43], "900 K": [681, 483, 285, 89]}, "seebeck_coefficient_by_axis_microvolt_per_K": {"best conducting": {"300 K": [595, 397, 203, 35], "600 K": [665, 467, 270, 82], "900 K": [714, 516, 318, 127]}, "second": {"300 K": [650, 452, 257, 89], "600 K": [736, 538, 341, 156], "900 K": [797, 599, 402, 214]}, "third": {"300 K": [627, 428, 229, 43], "600 K": [702, 503, 306, 136], "900 K": [779, 581, 384, 208]}}, "conductivity_over_relaxation_time_1e18_per_ohm_m_s": {"300 K": [0.024, 0.24, 2.3, 16], "600 K": [0.017, 0.16, 1.6, 11], "900 K": [0.011, 0.11, 1.0, 8.1]}, "conductivity_over_relaxation_time_by_axis_1e18_per_ohm_m_s": {"best conducting": {"300 K": [0.06, 0.6, 5.7, 35], "600 K": [0.039, 0.39, 3.7, 24], "900 K": [0.023, 0.23, 2.2, 16]}, "second": {"300 K": [0.0063, 0.064, 0.67, 7.9], "600 K": [0.0068, 0.068, 0.68, 6.5], "900 K": [0.0058, 0.058, 0.58, 5.4]}, "third": {"300 K": [0.005, 0.05, 0.51, 3.8], "600 K": [0.0041, 0.041, 0.4, 3.1], "900 K": [0.0031, 0.031, 0.3, 2.6]}}, "fermi_level_below_the_valence_band_top_eV": {"300 K": [-0.13, -0.07, 0.0, 0.12], "600 K": [-0.31, -0.19, -0.06, 0.09], "900 K": [-0.52, -0.34, -0.16, 0.04]}, "conductivity_mass_in_electron_masses": {"300 K": [1.2, 1.2, 1.2, 1.8], "600 K": [1.7, 1.7, 1.8, 2.5], "900 K": [2.6, 2.6, 2.7, 3.5]}, "seebeck_mass_in_electron_masses": {"300 K": [2.3, 2.3, 2.3, 1.5], "600 K": [2.1, 2.1, 2.1, 1.8], "900 K": [2.2, 2.2, 2.2, 2.1]}, "highest_power_factor_over_relaxation_time_1e10_W_per_m_K2_s": {"300 K": 11, "600 K": 16, "900 K": 20}, "doping_at_that_power_factor_per_cm3": {"300 K": 2e+20, "600 K": 3e+20, "900 K": 7e+20}, "seebeck_coefficient_at_that_power_factor_microvolt_per_K": {"300 K": 165, "600 K": 184, "900 K": 186}, "gap_of_these_bands_eV": 2.42}, "structure": {"cell": {"a": 16.991, "b": 4.459, "c": 10.763, "beta": 98.31}, "sites": [["Ca", "2a", 0, 0, 0], ["Ca", "4i", 0.0278, 0, 0.6596], ["Ca", "4i", 0.2945, 0, 0.3728], ["Ca", "4i", 0.3265, 0, 0.0271], ["Ca", "4i", 0.3705, 0, 0.712], ["P", "4i", 0.1395, 0, 0.4831], ["P", "4i", 0.182, 0, 0.1369], ["P", "4i", 0.4666, 0, 0.186]], "relaxed_in": "r²SCAN+rVV10", "starting_structure": "a calculated one from the Open Quantum Materials Database"}, "ground_state": {"method": "r²SCAN+rVV10", "program": "dft", "energy_above_hull_meV_per_atom": 0, "magnetic_order": "none"}, "notes_on_the_results": {"notes": ["The bands are r²SCAN's, corrected by a fit to HSE06's own levels at 48 k-points. Near the edges the fit misses a point that is left out of it by about 9 meV, on average.", "The bands have a gap of 2.42 eV, against a gap of 2.04 eV in r²SCAN with spin–orbit coupling.", "Within 0.3 eV of their top, the valence bands have maxima at Γ (one valley).", "The sums count the calculated bands' states within 1.2 eV of the band edges, with BoltzTraP2's limit on the Fermi function's argument (fd._FD_XMAX) set to 60. For the second set, our script finds the mean squared velocity at each energy in bins of 0.005 meV, on up to eight randomly shifted k-meshes.", "BoltzTraP2 interpolated the bands from 1,624 k-points that symmetry leaves distinct, and misses further points near the edges by about 1 meV. The crystal's lattice planes lie up to 10.7 Å apart, so each k-point near a band edge was put on a line of 16 across the zone, at right angles to those planes. As a check, the sums were repeated with lines of half as many, and with a Fourier series that is smoother from one line to the next, each time with other random shifts. That changes the given tables of Seebeck coefficients and conductivities by 3% or less, with a coefficient's size taken as at least 86 μV/K and at most 500."]}, "run_times": {"this_property": ["r²SCAN single point (15 atoms, 30 k-points): 10 s on 4 vCPUs (AMD EPYC).", "r²SCAN single point (15 atoms, 108 k-points): 9 s on 16 vCPUs (AMD EPYC).", "r²SCAN single point with band energies, 2 runs (15 atoms, 30 k-points): 9 s (bands at 44 k-points) and 12 s (bands at 63 k-points) on 16 vCPUs (AMD EPYC).", "r²SCAN single point with band energies (15 atoms, 30 k-points, bands at 10 k-points): 14 s on 4 vCPUs (AMD EPYC).", "r²SCAN+SOC single point with band energies, 7 runs (15 atoms, 30 k-points): from 13 s (bands at 6 k-points) to 55 s (bands at 109 k-points) on 16 vCPUs (AMD EPYC), summing to 4.5 min.", "Gaussian-process model of a hybrid's correction to the bands, 4 runs: 2 to 6 s each on 4 vCPUs (Intel Xeon), summing to 14 s.", "HSE06+SOC single point with band energies, 3 runs (15 atoms, 10 k-points, light settings): from 1.8 min (bands at 12 k-points) to 2.0 min (bands at 18 k-points) on 16 vCPUs, summing to 5.6 min.", "r²SCAN+SOC single point with band energies, 12 runs (15 atoms, 30 k-points): from 41 s (bands at 106 k-points) to 2.5 min (bands at 107 k-points) on 16 vCPUs (Intel Xeon), summing to 23 min.", "BoltzTraP2, band interpolation and Boltzmann transport, 3 runs (15 atoms, 19 bands): from 21 s (820 irreducible k-points) to 35 s (1,624 irreducible k-points) on 4 vCPUs, summing to 86 s.", "BoltzTraP2, band interpolation and search for valleys (15 atoms, 19 bands, 353 irreducible k-points): 4 s on 4 vCPUs (AMD EPYC).", "Together these used 9.0 vCPU-hours."]}}